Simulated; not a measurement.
{"formula": "Zr3Te2", "space_group": "I4/mmm", "property": "optical response and colour of a metal", "method": {"name": "r²SCAN+rVV10", "program": "dft", "known_error": "In our tests on 21 metals, its reflectance near 633 nm missed the measured one by 4 percentage points in the median, but by 19 to 28 in copper, TiN and AuAl₂, and in an earlier test by 38 in VN."}, "notes": ["The spectrum is that of independent particles, without local fields or spin–orbit coupling. The free electrons' damping isn't calculated, but taken as 0.1 eV. The transitions between bands are smeared by 0.1 eV, and their lifetimes, which would smooth peaks and dips, are left out.", "A reflectance is a flat surface's at normal incidence, and the colour is that of its mirror reflection in daylight. They and ε are means over polarisations. The film is free-standing and has that mean ε, and the sunlight is AM1.5G. The sphere is far smaller than the wavelength, and a value for a range is a mean over photon energy. The dip is the lowest clear local minimum from 390 to 750 nm, and its place is only rough.", "Local fields would change ε most for light polarised perpendicular to its layers.", "The lowest plasmon is taken as the first energy at which ε₁ rises through zero with an ε₂ under 2, or under 5 if that zero is sharp. The strongest peak of energy loss can lie far higher. Over 8 eV ε₁ often grazes zero, so the plasmon can be many eV wide, and another zero could have counted. Its energy hasn't been tested against measurement."], "structure": {"cell": {"a": 3.754, "c": 18.174}, "sites": [["Zr", "2a", 0, 0, 0], ["Zr", "4e", 0, 0, 0.4018], ["Te", "4e", 0, 0, 0.1668]], "relaxed_in": "r²SCAN+rVV10", "starting_structure": "a calculated one from the Alexandria database"}, "values": {"unscreened_plasma_energy_of_free_electrons_eV": 2.97, "least_unscreened_plasma_energy_over_polarisations_eV": 1.16, "polarisation_of_plasmon_and_onset": "across c", "lowest_plasmon_eV": 17.49, "interband_onset_eV": null, "reflectance_percent": {"450 nm": 43, "550 nm": 40, "633 nm": 36, "650 nm": 35}, "permittivity_at_633_nm": {"ε1": 9.9, "ε2": 8.8}, "dip_in_reflectance": {"wavelength_nm": 660, "reflectance_percent": 35}, "interband_ε2": {"0.5 eV": 13, "0.75 eV": 12, "1 eV": 16, "1.25 eV": 8.4, "1.5 eV": 12, "2 eV": 8.8, "3 eV": 14, "5 eV": 8.9}, "colour_CIELAB": {"L*": 69, "a*": -2, "b*": -4, "C*": 5}, "sunlight_absorbed_by_an_opaque_piece_percent": 59, "daylight_through_a_10_nm_film_percent": 35, "width_of_hyperbolic_range_eV": 0.0, "absorption_of_a_small_sphere_in_water_um2_per_um3": {"400 to 700 nm": 10, "700 to 1350 nm": 6.2}, "mean_interband_ε2_from_800_to_2500_nm": 12}, "ground_state": {"method": "r²SCAN+rVV10", "program": "dft", "energy_above_hull_meV_per_atom": 43, "magnetic_order": "none"}, "notes_on_the_results": {"notes": ["The free electrons' plasma energy is 2.97 eV (3.5 across c and 1.2 along c). The plasmon is given for light polarised across c, where the crystal conducts best. That polarisation's ε₁ first rises through zero at 0.73 eV, but with an ε₂ of 15 that is too damped to count as a plasmon. The lowest zero that is sharp, or has little loss, is the plasmon at 17.49 eV.", "Up to 8 eV, the mean ε₂ of the transitions between bands has local peaks of 16 at 0.9 eV, 13 at 1.5 eV, 15 at 2.9 eV and 15 at 4.5 eV. For light polarised across c, the ε₂ of the transitions between bands is already over 1 at 0.3 eV, the lowest energy that is looked at, so no onset is given. A clear window, in which it stays under 1 just above the plasmon, is looked for only where the plasmon lies under 5 eV.", "Between 0.5 and 5 eV, a small sphere of it in water absorbs with its most prominent peak at 1.14 eV, where its cross-section for each volume is 7.5 μm² per μm³ and ε is 1.9 + 12i for the polarisation that absorbs most. By 5 eV that cross-section has risen further, to 57. The sphere's plasmon needs ε₁ near −3.5 and a small ε₂.", "From 4.94 eV to 5.97 eV, ε₁ is negative for one polarisation and positive for another, and that is the widest of several such stretches. But to count as hyperbolic it has to be larger in size than ε₂ in both, and no such range is 0.05 eV wide. Within that stretch it comes nearest at 5.44 eV, where ε is −2.5 + 8.2i across c and 1.1 + 8.2i along c."]}, "run_times": {"this_property": ["r²SCAN+rVV10 single point with independent-particle optics (5 atoms, 512 k-points, 51 empty bands): 5.9 min on 4 vCPUs (AMD EPYC)."]}}